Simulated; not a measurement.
{"formula": "LaPdSi", "space_group": "P2_1/c", "property": "electric field gradients and quadrupole couplings", "method": {"name": "r²SCAN", "program": "our DFT code", "known_error": "In our tests on 74 crystals, 83 quadrupole couplings of various elements lay typically 10% from the measured ones, and within 25% four times in five, though small ones can be far off."}, "notes": ["The gradients are for atoms at rest. Vzz is the tensor's principal value of largest size. A coupling is the size of eQVzz/h, for the isotope's tabulated quadrupole moment Q (Stone, IAEA, INDC(NDS)-0833, 2021). A site's number counts its element's sites in the structure's order."], "caution": "Some of these results are doubtful; see the notes after them.", "structure": {"cell": {"a": 10.954, "b": 5.986, "c": 7.947, "beta": 92.7}, "sites": [["La", "4e", 0.1299, 0.1327, 0.3291], ["La", "4e", 0.3597, 0.6382, 0.4699], ["Pd", "4e", 0.1709, 0.6092, 0.1811], ["Pd", "4e", 0.4463, 0.1002, 0.3433], ["Si", "4e", 0.0786, 0.6291, 0.4684], ["Si", "4e", 0.3605, 0.1408, 0.6313]], "relaxed_in": "r²SCAN", "starting_structure": "a calculated one from the Materials Project"}, "values": {"sites": {"La1": {"Vzz_1e21_V_per_m2": -2.84, "asymmetry": 0.81, "Vzz_axis": "at 23° to its shortest bond (to Pd)", "isotope": "139La", "quadrupole_coupling_size_MHz": 14.2, "highest_NQR_line_MHz": 2.82}, "La2": {"Vzz_1e21_V_per_m2": 11.7, "asymmetry": 0.43, "Vzz_axis": "at 65° to its shortest bond (to Pd)", "isotope": "139La", "quadrupole_coupling_size_MHz": 58.5, "highest_NQR_line_MHz": 12.3}, "Pd1": {"Vzz_1e21_V_per_m2": 20.3, "asymmetry": 0.06, "isotope": "105Pd", "quadrupole_coupling_size_MHz": 324, "highest_NQR_line_MHz": 97.2}, "Pd2": {"Vzz_1e21_V_per_m2": 15.5, "asymmetry": 0.06, "isotope": "105Pd", "quadrupole_coupling_size_MHz": 248, "highest_NQR_line_MHz": 74.3}, "Si1": {"Vzz_1e21_V_per_m2": 1.77, "asymmetry": 0.29}, "Si2": {"Vzz_1e21_V_per_m2": 1.0, "asymmetry": 0.41}}}, "ground_state": {"method": "r²SCAN", "program": "our DFT code", "energy_above_hull_meV_per_atom": 0, "magnetic_order": "none"}, "notes_on_the_results": {"notes": ["The gradient at Pd1 and Pd2 is what is left of large parts that cancel. In our repeats of gradients over 0.3 × 10²¹ V/m² that passed our other checks, our DFT code's and VASP's sizes differed by over a quarter at 3 of 36 sites of Pd and 12 of 55 of Pt.", "At Pd1, Pd2, Si1 and Si2, a coarser mesh of k-points may change the gradient by up to a quarter, or by 0.04 × 10²¹ V/m² where it is small.", "Where the asymmetry is near 1, Vzz's sign and axis say little."]}, "run_times": {"this_property": ["Our DFT code, r²SCAN single point with electric field gradients, 2 runs (24 atoms): 31 s (180 k-points) and 84 s (360 k-points) on 16 vCPUs (Intel Xeon)."]}}